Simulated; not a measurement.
{"formula": "Ag6Au5Ga", "space_group": "C2/m", "property": "Bader charges", "method": {"name": "r²SCAN, with Bader's analysis of the density", "program": "our DFT code", "known_error": "In our tests on over 100 crystals, our DFT code's and VASP's mean charges of an element differed by 0.01 e in the median, and by about 0.3 e at most, in perchlorates, where our DFT code's match a calculation with all the electrons."}, "notes": ["Sites are numbered by element in the order of the structure's list, and are given only where an element's atoms differ by 0.05 e or more.", "A Bader charge is not an oxidation state: in a salt it's usually smaller, and in an alloy it also counts how the atoms share the space.", "Our own script averages the atoms' charges, and gives any maximum of the density on a bond between two like atoms of a non-metal or metalloid to those atoms.", "Electrons between the atoms, as in an electride, count as an atom's unless the density has a maximum there.", "The values leave out spin–orbit coupling."], "values": {"mean_charges_e": {"Ag": 0.12, "Au": -0.25, "Ga": 0.53}, "charges_of_unlike_sites_e": {"Au1": -0.18, "Au2": -0.29, "Au3": -0.24}, "mean_basin_volumes_Å3": {"Ag": 16.3, "Au": 19.0, "Ga": 14.1}}, "structure": {"cell": {"a": 9.644, "b": 8.648, "c": 5.029, "beta": 99.5}, "sites": [["Ag", "4i", 0.2496, 0, 0.742], ["Ag", "8j", 0.2492, 0.3349, 0.7516], ["Au", "2a", 0, 0, 0], ["Au", "4g", 0, 0.3361, 0], ["Au", "4h", 0, 0.1715, 0.5], ["Ga", "2d", 0, 0.5, 0.5]], "relaxed_in": "r²SCAN", "starting_structure": "a calculated one from the Alexandria database"}, "ground_state": {"method": "r²SCAN", "program": "our DFT code", "energy_above_hull_meV_per_atom": 43, "magnetic_order": "none"}, "run_times": {"this_property": ["Our DFT code, r²SCAN single point with Bader charges (12 atoms, 500 k-points): 38 s on 16 vCPUs (Intel Xeon)."]}}